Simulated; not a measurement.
{"formula": "TlSbP2S6", "space_group": "P2_1", "property": "point defect", "of": {"defect": "Sb vacancy"}, "method": {"name": "HSE06 supercell at one k-point, with the atoms held where r²SCAN+rVV10 left them after a search in PBEsol, and corrected for its size", "program": "VASP 6.6.1, with our DFT code for the band gap and the permittivities, and pydefect 0.10.1 for the correction"}, "notes": ["Charges from +3 to −5 were calculated, in a supercell of 60 atoms whose images lie 10.1 Å apart. There, at one mean-value k-point, away from Γ, VASP relaxed 71 defect structures with PBEsol, and then, with r²SCAN+rVV10, the best at each charge that the defect held. A relaxation stops, often at its first step in the second functional, once it is predicted to gain under 4 meV more in the first or 8 meV in the second, and that gain is counted. One that runs out of steps may have up to 50 meV left. The size correction (after Kumagai and Oba) uses a static permittivity of 13 to 24 by axis.", "Only the nearest neighbours are listed, so longer bonds may be left out.", "In such a compound of Tl, HSE06's gap may be too wide as well as too narrow, and the levels' depths err with it.", "The remaining notes are on the crystal's structure and ground state.", "The gap in r²SCAN+rVV10 is typically 20 to 30% too narrow, by our tests."], "values": {"host_band_gap_eV": 2.63, "stable_charges": null, "transition_levels": [{"charges": "+3/+1", "above_valence_band_eV": null, "below_conduction_band_eV": null}, {"charges": "+1/-1", "above_valence_band_eV": null, "below_conduction_band_eV": null}, {"charges": "-1/-3", "above_valence_band_eV": null, "below_conduction_band_eV": null}]}, "structure": {"cell": {"a": 6.592, "b": 7.667, "c": 9.597, "beta": 91.13}, "sites": [["Tl", "2a", 0.1898, 0, 0.006], ["Sb", "2a", 0.3159, 0.7119, 0.4834], ["P", "2a", 0.1939, 0.2917, 0.3259], ["P", "2a", 0.3002, 0.5106, 0.1916], ["S", "2a", 0.0707, 0.7062, 0.7529], ["S", "2a", 0.0897, 0.6964, 0.2291], ["S", "2a", 0.1683, 0.4069, 0.5206], ["S", "2a", 0.3309, 0.4247, 0.0003], ["S", "2a", 0.4123, 0.1014, 0.3245], ["S", "2a", 0.441, 0.0863, 0.6991]], "relaxed_in": "r²SCAN+rVV10", "starting_structure": "a calculated one from the Materials Project"}, "ground_state": {"method": "r²SCAN+rVV10", "program": "our DFT code", "energy_above_hull_meV_per_atom": 0, "magnetic_order": "none"}, "notes_on_the_results": {"notes": ["VASP then ran HSE06 on eight of the defect's structures and on the perfect cell, with the atoms held. Those are the states that were stable in r²SCAN or might become so, and the hybrid hasn't tested any other charge. The valence-band top is the perfect cell's highest level, moved by r²SCAN's step from its k-point to the true top, and the gap of 2.6 eV is HSE06's by our DFT code. These values leave out spin–orbit coupling, which narrows the ground state's gap by 0.06 eV.", "As the Fermi level rises through the gap, the defect's charge seems to go from +3 to +1, then −1, then −3. (+3/+1) isn't settled: at a charge of +2, its electron might trap itself in so polar a crystal, and no distortion that would trap it was calculated. Whatever that state's energy, the charges +3 and +1 cross 0.09 eV above the valence-band top and 2.55 eV below the conduction-band bottom. The charge of +1 may not be stable at all, since the state at a charge of +2 may lie lower. (+1/−1) isn't settled: at a charge of 0, its hole might trap itself in so polar a crystal, and no distortion that would trap it was calculated. Whatever that state's energy, the charges +1 and −1 cross 0.64 eV above the valence-band top and 1.99 eV below the conduction-band bottom, so the acceptor level is at least that deep. The charge of +1 may not be stable at all, since the state at a charge of 0 may lie lower. (−1/−3) isn't settled: at a charge of −2, its hole might trap itself in so polar a crystal, and no distortion that would trap it was calculated. Whatever that state's energy, the charges −1 and −3 cross 1.01 eV above the valence-band top and 1.62 eV below the conduction-band bottom. The charge of −1 may not be stable at all, since the state at a charge of −2 may lie lower.", "Counting from the valence-band top, the study from r²SCAN+rVV10's energies, in the same gap, has (+3/+1) at 0.05 eV; (+1/−1) unsettled at 0.64 eV; (−1/−3) unsettled at 0.89 eV; (−3/−4) at 2.53 eV. Not all of that study's levels are settled.", "At a charge of −3, its 5 nearest S (at first 2.56 to 3.08 Å away) move by up to 0.3 Å outwards, and one S and one Sb have formed a bond of 2.60 Å. At a charge of −1, one S atom nearby moves 2.7 Å, into the empty site, and then has 2 S at 2.03 to 2.11 Å. At a charge of +1, one S atom nearby moves 2.5 Å, into the empty site, and then has 2 S at 2.03 to 2.14 Å. At a charge of +3, one S atom nearby moves 2.1 Å, into the empty site, and then has 2 S at 2.01 to 2.19 Å.", "In HSE06 some of the charge is in a band at a charge of +2, so that state is left out.", "At a charge of +3 and +1 at least one starting structure didn't settle, or rearranged the whole cell, and is left out. At the higher charges, the vacancy's holes can bond the anions around it in many ways. So further starting structures brought those anions together, or moved one towards the empty site. The most promising new structures, if any, were also relaxed in r²SCAN+rVV10, and count where it finds them clearly lower. A still lower one isn't ruled out.", "These further numbers aren't settled. A state at a charge of +2 isn't counted, since some of the charge is in a band. If it is counted, then by HSE06's own states, at +3, +2, +1, −1, −3, −4 and −5, the metastable (+3/+2) lies 0.97 eV above the valence-band top. The energy of so spread a hole depends on the cell. At its one k-point, the perfect crystal's highest filled level lies 0.13 eV below the valence-band top, and the hole gains up to 0.09 eV by exchange with itself."], "on_the_method": {"known_error": "This sort of defect wasn't checked systematically, but donors' levels deeper than 0.1 eV were 0.3 eV from measured ones on average, and anion vacancies' 0.5 eV."}}, "run_times": {"this_property": ["Our DFT code, r²SCAN single point (20 atoms, 24 k-points): 18 s on 4 vCPUs (AMD EPYC).", "Our DFT code, r²SCAN single point (20 atoms, 80 k-points): 13 s on 16 vCPUs (AMD EPYC).", "Our DFT code, r²SCAN single point with band energies, 3 runs (20 atoms, 24 k-points): from 12 s (bands at 20 k-points) to 23 s (bands at 74 k-points) on 16 vCPUs (AMD EPYC), summing to 51 s.", "Our DFT code, HSE06 single point with band energies (20 atoms, 24 k-points, bands at 3 k-points): 1.8 min on 32 vCPUs (Intel Xeon).", "Our DFT code, r²SCAN single point with band energies (20 atoms, 36 k-points, bands at 4 k-points): 36 s on 4 vCPUs (Intel Xeon).", "Our DFT code, r²SCAN DFPT Γ-point phonons, permittivity and Born charges with their ground state (20 atoms, 36 k-points, further k-points of its own for the field's response): 67 s on 16 vCPUs (AMD EPYC).", "pydefect, finite-size charge corrections, 115 runs: 1 to 3 s each on 4 vCPUs, summing to 3.9 min.", "Its runs, timed or not, include those on the perfect crystal, and the semilocal search for the defect's structures."]}}